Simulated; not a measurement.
{"about": "The threshold displacement energy is the least kinetic energy that one atom of a crystal has to be given for a defect to be left behind. It decides which ions and electrons damage the crystal in plasma etching, ion implantation and electron microscopy, and it depends strongly on the direction of the kick.", "case": "Al, bonded to 4 Sb, in AlSb (zinc blende structure), kicked in one direction (random direction 3, along [−1 −0.72 0.65], 11° from pointing at a bonded neighbour)", "series": ["Displacing Al, bonded to 4 Sb, in AlSb (zinc blende structure), as the kick's direction (indexed in cubic axes) changes", "Displacing an atom A, bonded to 4 X, in crystals AX of the zinc blende structure, with the kick's direction fixed (random direction 3, along [−1 −0.72 0.65], 11° from pointing at a bonded neighbour), as the crystal changes"], "method": "Born–Oppenheimer molecular dynamics in r²SCAN, in VASP (plane waves to 300 eV, the PAW files Al, Sb, one mean-value k-point, no spin, and Gaussian smearing of 0.1 eV), in a cell of 144 atoms at the lattice constants of r²SCAN. One atom of the relaxed crystal is given the kick, and our own velocity Verlet integrator moves the atoms on VASP's forces. Friction on the half of the atoms that lie farthest from the kick stands in for the rest of the crystal. A trajectory ends once every atom is back on a site of its own element, though not necessarily its first one, or once the damage has stopped changing. What is left is then relaxed, and counts as damage if an atom is still out of place and the cell lies over 0.5 eV above the perfect one. The kick is raised in strides of 20%, or more while no atom gets far, and the first stride that leaves damage is halved. Where an atom first went over 1.8 bonds and came back, at under two thirds of the threshold, the kicks 9.5% on either side are tried too.", "limits": "The nuclei are classical and start at rest, with no thermal or zero-point motion, which would blur the threshold. The electrons stay in their lowest state without spin, so excited states and doping play no part. The cell as a whole is neutral, though a vacancy and an interstitial in it can take opposite charges. Damage counts as lasting if it's still there at the end, however small the barrier to its healing, so much of it may not survive at room temperature. A stronger kick doesn't always leave more damage, and a narrow window of damage can be missed between the kicks that were tried, or below them.", "tests_of_the_method": "The cell's size, the friction and the rules for ending a trajectory were tested without DFT, on 180 thresholds in eight classical models of Si, diamond, SiC, GaN, CdTe, quartz and MgO, against longer runs in cells of about 4,000 atoms with no friction, and with the damage relaxed in both. Of the thresholds for any damage, 60% were the same and 86% within 20%, but 8% differed by over a factor of 1.5, and those for a vacancy and an interstitial did about as well. In the same models a search in steps of 9.5% found a lower window of damage in a tenth of the cases, a median 30% lower. The PAW files' errors at short range are from two free atoms' energy in r²SCAN, in VASP at 400 eV, less that with all electrons, in PySCF. Of 24 relaxed vacancy–interstitial pairs that were drawn at random (in Al2O3, AlN, GaAs, Ge, MgO, Si3N4, SiC, SiGe, SiO2), and run for 0.5 ps at about 250 K, 24 lasted. ", "lab_check": "In tetrahedral semiconductors this method passed its check against measurements. It sets r²SCAN's least threshold for a vacancy and an interstitial, over 10 to 16 directions, against one study's least threshold for each atom, as measured by irradiation with electrons: Si in Si, 10.4 against 12.9 eV (−19%, Loferski and Rappaport, Phys. Rev. 111, 432 (1958)); Ge in Ge, 9.52 against 14.5 eV (−34%, Loferski and Rappaport, Phys. Rev. 111, 432 (1958)); C in diamond, 31.1 against 35 eV (−11%, Phys. Rev. B 14, 3690 (1976)); C in SiC (3C), 18 against 21 eV (−14%, Limoge, C. R. Physique 9, 370 (2008)); As in GaAs, 10.4 against 10 eV (+4%, Barry et al., IEEE Trans. Nucl. Sci. 37, 1726 (1990)); P in InP, 10.4 against 8 eV (+30%, Massarani and Bourgoin, Phys. Rev. B 34, 2470 (1986)); Ga in GaN, 23.7 against 19 eV (+25%, IEEE Trans. Nucl. Sci. (2002)). The median error is 19%, against a pass mark of 25%. Of the 13 pairs whose measured values differ by a factor of 1.5 or more, 11 are in the right order, against a mark of 80%, and the error in their log ratios is 32% of those ratios' size, against a mark of 50%. Our rule for an empty site was changed after InP's first results had been seen. That is 7 of the 14 atoms that were planned, and the rest were left out for their cost and their little use in chips. Indium in InP wasn't among them, as its two measurements disagree (3 to 4 eV, and 6.7), but our 10.4 eV is at least 55% over both, and with 6.7 the pairs' order would just miss its mark. Our damage may be among any element and has to last only a picosecond or less, whereas a measurement is put down to one element, and sees only defects that last far longer.", "crystal_in_r²SCAN": {"name": "AlSb (zinc blende structure)", "axes_in_which_directions_are_indexed_Å": {"a": [6.181, 0.0, 0.0], "b": [0.0, 6.181, 0.0], "c": [0.0, 0.0, 6.181]}, "volume_per_atom_Å³": 29.52, "masses_Da": {"Al": 26.98, "Sb": 121.76}, "shortest_distance_between_the_supercell's_images_Å": 18.0, "the_struck_atom's_bonds_Å": {"Sb": [2.68, 2.68, 2.68, 2.68]}, "the_struck_atom's_Bader_charge": 1.7, "mean_Bader_charges": {"Al": 1.7, "Sb": -1.7}}, "direction": {"name": "random direction 3, along [−1 −0.72 0.65], 11° from pointing at a bonded neighbour", "unit_vector": [-0.719, -0.515, 0.467], "atoms_near_its_line": [{"element": "Sb", "ahead_Å": 2.63, "aside_Å": 0.51}, {"element": "Al", "ahead_Å": 3.67, "aside_Å": 2.38}, {"element": "Al", "ahead_Å": 3.81, "aside_Å": 2.14}]}, "threshold_displacement_energy_in_r²SCAN": {"for_any_lasting_damage": {"eV": 18.0, "between_eV": [17.2, 18.8]}, "for_a_vacancy_and_an_interstitial": {"eV": 18.0, "between_eV": [17.2, 18.8]}, "about": "Each is the middle of the two kicks that it lies between. The second needs an empty site: one that is left over when as many sites as possible are each given an atom of their own, within 0.8 of their shortest bond, or 0.65 for an atom of another element that has a nearer site. The second is usually sought up to three times the first, or 153 eV. The first also counts switched bonds and swapped atoms, if they cost over 0.5 eV. Either counts damage among any of the crystal's elements, and not only the struck one."}, "kicks_tried_in_r²SCAN": [{"kick_eV": 6.91, "outcome": "no damage: the crystal healed", "farthest_move_of_the_struck_atom_Å": 1.5, "most_kinetic_energy_of_another_atom_eV": 2.7, "fs": 345, "steps": 86, "drift_in_energy_as_percent_of_the_kick": 0.4}, {"kick_eV": 8.29, "outcome": "no damage: the crystal healed", "farthest_move_of_the_struck_atom_Å": 1.66, "most_kinetic_energy_of_another_atom_eV": 3.2, "fs": 347, "steps": 91, "drift_in_energy_as_percent_of_the_kick": 0.3}, {"kick_eV": 9.95, "outcome": "no damage: the crystal healed", "farthest_move_of_the_struck_atom_Å": 1.77, "most_kinetic_energy_of_another_atom_eV": 4.0, "fs": 308, "steps": 86, "drift_in_energy_as_percent_of_the_kick": 0.1}, {"kick_eV": 11.9, "outcome": "no damage: the crystal healed", "farthest_move_of_the_struck_atom_Å": 2.18, "most_kinetic_energy_of_another_atom_eV": 4.8, "fs": 476, "steps": 128, "drift_in_energy_as_percent_of_the_kick": -0.4}, {"kick_eV": 14.3, "outcome": "no damage: the crystal healed", "farthest_move_of_the_struck_atom_Å": 2.93, "most_kinetic_energy_of_another_atom_eV": 5.9, "fs": 427, "steps": 136, "drift_in_energy_as_percent_of_the_kick": -0.3}, {"kick_eV": 17.2, "outcome": "no damage: the crystal healed", "farthest_move_of_the_struck_atom_Å": 3.76, "most_kinetic_energy_of_another_atom_eV": 7.1, "fs": 945, "steps": 244, "drift_in_energy_as_percent_of_the_kick": -0.9}, {"kick_eV": 18.8, "outcome": "damage (empty sites: 1 Al; atoms between sites or sharing one: 1 Al)", "farthest_move_of_the_struck_atom_Å": 5.82, "most_kinetic_energy_of_another_atom_eV": 7.8, "stored_energy_eV": 4.35, "fs": 1797, "steps": 418, "drift_in_energy_as_percent_of_the_kick": -1.0}, {"kick_eV": 20.6, "outcome": "damage (empty sites: 1 Al; atoms between sites or sharing one: 1 Al)", "farthest_move_of_the_struck_atom_Å": 5.78, "most_kinetic_energy_of_another_atom_eV": 8.6, "stored_energy_eV": 3.84, "fs": 1503, "steps": 362, "drift_in_energy_as_percent_of_the_kick": -0.6}], "course_of_the_weakest_damaging_kick_in_r²SCAN": {"kick_eV": 18.8, "columns": ["fs", "the struck atom's distance from its site, Å", "its kinetic energy, eV", "the cell's potential energy, eV"], "rows": [[3.91, 0.45, 17.54, 1.24], [4.91, 0.56, 16.62, 2.15], [7.02, 0.78, 13.52, 5.18], [10.88, 1.09, 4.96, 13.01], [16.12, 1.21, 3.03, 10.79], [24.43, 1.06, 8.33, 2.4], [37.23, 1.08, 1.68, 8.62], [53.48, 0.65, 4.8, 4.84], [80.61, 0.8, 4.01, 7.84], [119.95, 2.61, 3.67, 11.02], [182.78, 4.95, 1.53, 13.7], [273.4, 5.55, 0.07, 13.75], [409.02, 5.14, 0.17, 8.33], [608.68, 4.09, 0.24, 10.89], [910.6, 4.86, 0.1, 8.84], [1368.36, 5.09, 0.03, 7.8]], "highest_potential_energy": {"eV": 14.72, "as_percent_of_the_kick": 78, "fs": 12.7, "the_struck_atom's_distance_from_its_site_Å": 1.17}, "most_kinetic_energy_of_another_atom": {"element": "Sb", "eV": 7.81, "fs": 24.4}, "closest_approaches_Å": {"Al–Al": 2.17, "Al–Sb": 1.62, "Sb–Sb": 2.39}, "error_of_the_PAW_files_for_two_free_atoms_that_close_as_percent_of_the_kick": {"Al–Sb": -1.7, "Sb–Sb": 0.0}}, "what_it_leaves_in_r²SCAN": {"kick_eV": 18.8, "the_struck_atom_ends": "between sites, 4.9 Å from its start", "empty_sites": [{"element": "Al", "from_the_struck_atom's_site_Å": 0.0}], "atoms_out_of_place": 1, "those_atoms": [{"atom": "the struck Al (number 0)", "moved_Å": 4.95, "nearest_site": "Al", "from_that_site_Å": 2.54, "from_the_nearest_empty_site_or_its_periodic_image_Å": 4.95, "neighbours_Å": [["Al", 2.72], ["Al", 2.73], ["Al", 2.84], ["Al", 2.87], ["Sb", 2.94], ["Sb", 3.1], ["Sb", 3.11], ["Sb", 3.12]]}], "atoms_that_took_a_like_atom's_site": 0, "stored_energy_eV": 4.35, "stored_as_percent_of_the_kick": 23}, "energies_by_method": {"about": "Single points in VASP, without spin, on the r²SCAN structures from the kick of 18.8 eV, each less the perfect cell's energy in the same method. They show how far the methods agree on the energies behind the threshold, and aren't thresholds themselves.", "potential_energy_of_its_highest_frame": {"r²SCAN": {"eV": 14.72}, "PBEsol": {"eV": 14.36, "percent_over_r²SCAN": -2.4}, "RPBE": {"eV": 14.67, "percent_over_r²SCAN": -0.4}, "HSE06": {"eV": 14.76, "percent_over_r²SCAN": 0.2}, "with_other_settings": {"r²SCAN on four k-points": {"eV": 14.73, "percent_over_r²SCAN": 0.0}}, "the_methods_agree_on_its_sign": true}, "energy_stored_in_the_relaxed_damage": {"r²SCAN": {"eV": 4.35}, "PBEsol": {"eV": 3.49, "percent_over_r²SCAN": -19.9}, "RPBE": {"eV": 3.51, "percent_over_r²SCAN": -19.4}, "HSE06": {"eV": 4.84, "percent_over_r²SCAN": 11.2}, "with_other_settings": {"r²SCAN on four k-points": {"eV": 4.35, "percent_over_r²SCAN": 0.0}}, "the_methods_agree_on_its_sign": true}, "spin": "In r²SCAN, from parallel moments on the atoms around the damage, spin lowers its energy by 0.04 eV (1%), with a net moment of 1.8 μB."}, "projectiles_from_r²SCAN's_threshold_for_any_damage": {"about": "The least energy with which each could hand a free atom of this element 18.0 eV, in one head-on collision. These aren't a real ion's thresholds: it loses energy on its way in and pushes on several atoms at once, but in a compound can hand on more by way of another element's atom.", "ions_eV": {"H": 130.0, "He": 40.0, "B": 22.0, "F": 18.6, "Ar": 18.7, "As": 23.1, "Xe": 31.8}, "electron_keV": 187.0}, "structures": {"about": "Lengths are in Å, positions are Cartesian, and atoms are counted from 0.", "primitive_cell": {"symbols": ["Al", "Sb"], "cell": [[0.0, 3.0907, 3.0907], [3.0907, 0.0, 3.0907], [3.0907, 3.0907, 0.0]], "positions": [[0.0, 0.0, 0.0], [1.5453, 1.5453, 1.5453]]}, "struck_atom_of_the_primitive_cell": 0, "supercell_in_primitive_vectors": [[-5, 2, 2], [-2, 5, -1], [2, 1, -5]], "struck_atom_of_the_supercell": {"number": 0, "starts_at": [15.453, -12.363, -3.091]}, "supercell_after_the_kick_of_18.8_eV": {"symbols": ["Al", "Sb", "Al", "Sb", "Al", "Sb", "Al", "Sb", "Al", "Sb", "Al", "Sb", "Al", "Sb", "Al", "Sb", "Al", "Sb", "Al", "Sb", "Al", "Sb", "Al", "Sb", "Al", "Sb", "Al", "Sb", "Al", "Sb", "Al", "Sb", "Al", "Sb", "Al", "Sb", "Al", "Sb", "Al", "Sb", "Al", "Sb", "Al", "Sb", "Al", "Sb", "Al", "Sb", "Al", "Sb", "Al", "Sb", "Al", "Sb", "Al", "Sb", "Al", "Sb", "Al", "Sb", "Al", "Sb", "Al", "Sb", "Al", "Sb", "Al", "Sb", "Al", "Sb", "Al", "Sb", "Al", "Sb", "Al", "Sb", "Al", "Sb", "Al", "Sb", "Al", "Sb", "Al", "Sb", "Al", "Sb", "Al", "Sb", "Al", "Sb", "Al", "Sb", "Al", "Sb", "Al", "Sb", "Al", "Sb", "Al", "Sb", "Al", "Sb", "Al", "Sb", "Al", "Sb", "Al", "Sb", "Al", "Sb", "Al", "Sb", "Al", "Sb", "Al", "Sb", "Al", "Sb", "Al", "Sb", "Al", "Sb", "Al", "Sb", "Al", "Sb", "Al", "Sb", "Al", "Sb", "Al", "Sb", "Al", "Sb", "Al", "Sb", "Al", "Sb", "Al", "Sb", "Al", "Sb", "Al", "Sb"], "cell": [[12.3627, -9.272, -9.272], [12.3627, -9.272, 9.272], [-12.3627, -9.272, 9.272]], "positions": [[13.92, -13.93, 1.34], [16.81, -10.94, -1.72], [15.56, -15.54, -0.12], [17.02, -13.9, 1.52], [15.48, -18.57, 3.12], [17.01, -17.01, 4.65], [18.55, -15.47, 3.11], [20.09, -13.91, 4.63], [15.46, -21.64, 6.18], [17.0, -20.09, 7.73], [9.29, -9.27, -6.19], [10.83, -7.72, -4.65], [9.28, -12.38, -3.12], [10.79, -10.74, -1.65], [12.47, -9.3, -3.2], [13.91, -7.74, -1.55], [9.27, -15.48, -0.02], [10.8, -13.87, 1.51], [12.32, -12.27, -0.13], [13.92, -10.79, 1.52], [9.23, -18.58, 3.09], [10.78, -17.03, 4.65], [12.32, -15.49, 3.11], [13.91, -13.91, 4.64], [15.49, -12.32, 3.12], [17.03, -10.78, 4.67], [9.24, -21.63, 6.17], [10.8, -20.09, 7.72], [12.37, -18.55, 6.19], [13.9, -17.0, 7.73], [15.47, -15.47, 6.2], [16.99, -13.9, 7.74], [9.26, -24.69, 9.26], [10.81, -23.16, 10.81], [6.2, -9.29, -3.08], [7.72, -7.72, -1.55], [3.08, -15.46, 0.01], [4.63, -13.91, 1.55], [6.18, -12.37, 0.0], [7.74, -10.81, 1.53], [9.28, -9.25, -0.01], [10.83, -7.72, 1.54], [3.04, -18.6, 3.13], [4.63, -17.02, 4.63], [6.16, -15.47, 3.1], [7.72, -13.92, 4.63], [9.25, -12.34, 3.11], [10.8, -10.81, 4.64], [12.35, -9.27, 3.1], [13.91, -7.72, 4.64], [6.11, -18.59, 6.23], [7.71, -17.01, 7.72], [9.25, -15.45, 6.19], [10.82, -13.92, 7.73], [12.34, -12.34, 6.2], [13.91, -10.82, 7.73], [6.11, -21.54, 9.15], [7.7, -20.1, 10.79], [9.26, -18.54, 9.27], [10.82, -17.0, 10.82], [0.0, -12.35, -0.01], [1.55, -10.8, 1.54], [3.1, -9.27, 0.0], [4.64, -7.72, 1.54], [6.18, -6.18, 0.01], [7.69, -4.62, 1.57], [0.0, -15.44, 3.08], [1.55, -13.91, 4.64], [3.08, -12.36, 3.08], [4.65, -10.82, 4.61], [6.19, -9.26, 3.08], [7.72, -7.71, 4.63], [3.09, -15.47, 6.18], [4.64, -13.91, 7.72], [6.18, -12.36, 6.18], [7.74, -10.83, 7.72], [9.26, -9.25, 6.18], [10.81, -7.72, 7.73], [3.19, -18.57, 9.18], [4.63, -17.0, 10.82], [6.19, -15.45, 9.28], [7.74, -13.91, 10.83], [9.29, -12.36, 9.28], [10.84, -10.82, 10.83], [6.2, -18.52, 12.35], [7.74, -16.99, 13.91], [0.01, -6.17, 0.02], [1.55, -4.64, 1.57], [3.08, -3.09, 0.03], [4.63, -1.55, 1.57], [-3.1, -12.35, 3.07], [-1.55, -10.81, 4.62], [0.01, -9.25, 3.1], [1.56, -7.68, 4.63], [3.17, -6.13, 3.13], [4.43, -4.5, 4.79], [-3.08, -15.46, 6.17], [-1.55, -13.91, 7.73], [-0.01, -12.37, 6.18], [1.55, -10.82, 7.72], [3.07, -9.29, 6.14], [4.72, -7.79, 7.63], [6.13, -6.09, 6.07], [7.69, -4.63, 7.71], [0.02, -15.46, 9.26], [1.54, -13.9, 10.82], [3.09, -12.37, 9.27], [4.64, -10.81, 10.8], [6.21, -9.28, 9.27], [7.73, -7.71, 10.81], [3.09, -15.45, 12.36], [4.64, -13.91, 13.91], [6.18, -12.36, 12.36], [7.73, -10.82, 13.89], [3.08, -18.53, 15.47], [4.63, -16.99, 17.01], [-0.01, 0.01, 0.0], [1.55, 1.54, 1.55], [-3.05, -6.16, 3.12], [-1.48, -4.62, 4.65], [0.09, -3.02, 3.15], [1.72, -1.68, 4.77], [-6.17, -12.37, 6.2], [-4.63, -10.81, 7.73], [-3.08, -9.27, 6.18], [-1.53, -7.71, 7.71], [0.08, -6.12, 6.26], [1.75, -4.48, 7.68], [-3.11, -12.37, 9.29], [-1.55, -10.82, 10.82], [-0.02, -9.29, 9.25], [1.57, -7.75, 10.8], [-3.09, -15.45, 12.35], [-1.56, -13.9, 13.91], [-0.01, -12.37, 12.36], [1.54, -10.82, 13.91], [-0.01, -15.45, 15.45], [1.54, -13.91, 17.0], [-6.18, -6.18, 6.18], [-4.63, -4.63, 7.72], [-6.2, -9.28, 9.28], [-4.64, -7.73, 10.82], [-6.29, -12.43, 12.44], [-4.69, -10.83, 13.91]]}}, "run_times": ["r²SCAN relaxation of the crystal's own cell in VASP (2 atoms): 74 s on 16 vCPUs (Intel Xeon).", "r²SCAN relaxation in VASP (144 atoms): 1,142 s on 32 vCPUs (AMD EPYC).", "a leg of a r²SCAN trajectory in VASP, 17 runs (144 atoms): 946 to 3,870 s each on 32 vCPUs (AMD EPYC, Intel Xeon).", "r²SCAN relaxation after a trajectory, in VASP, 2 runs (144 atoms): 551 to 632 s each on 32 vCPUs (AMD EPYC).", "single points in VASP (r²SCAN, PBEsol, RPBE), 3 runs (144 atoms): 152 to 290 s each on 32 vCPUs (AMD EPYC).", "single point in VASP (r²SCAN), 4 runs (144 atoms): 196 to 366 s each on 32 vCPUs (AMD EPYC, Intel Xeon).", "single points in VASP (r²SCAN, HSE06), 3 runs (144 atoms): 1,514 to 3,178 s each on 32 vCPUs (Intel Xeon).", "r²SCAN single point in VASP, with Bader's charges by critic2 (144 atoms): 187 s on 32 vCPUs (AMD EPYC)."]}